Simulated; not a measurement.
{"formula": "MnPd3O8", "space_group": "R-3m", "property": "magnetic ground state among collinear orders", "method": {"name": "r²SCAN", "program": "dft", "known_error": "On insulators without a U in our tests, it told rightly whether a magnet has a net moment or is an antiferromagnet in 124 of 135, missed measured ordered moments by 0.4 μB on average, and gave an order to 9 of 22 that really have none. Its competing phases and elements may have used one too. Put on one zero, their energies agreed within 0.13 meV per atom in nine of ten, but about one magnetic run in fifty ended in another state."}, "notes": ["The moments are spins alone, and a site's is that within a sphere whose radius is about 0.4 of its atom's shortest bond."], "caution": "Some of these results are doubtful; see the notes after them.", "values": {"magnetic_order": "antiferromagnetic", "kind_of_order_is_decided_in_this_method": true, "net_moment_μB_per_formula_unit": 0.0, "site_moments_μB": {"Mn": [2.53, -2.53]}, "list_of_orders": [{"order": "the ground state's order (spins opposed in all of the Mn–Mn pairs at 5.86 Å)", "energy_meV_per_magnetic_atom": -16.8}, {"order": "spins opposed in 2/3 of the Mn–Mn pairs at 5.86 Å", "energy_meV_per_magnetic_atom": -11.2}, {"order": "spins opposed in 1/3 of the Mn–Mn pairs at 5.86 Å", "energy_meV_per_magnetic_atom": -5.7}, {"order": "parallel spins", "energy_meV_per_magnetic_atom": 0}]}, "structure": {"cell": {"a": 6.061, "c": 14.107}, "sites": [["Mn", "3a", 0, 0, 0], ["Pd", "9d", 0.5, 0, 0.5], ["O", "6c", 0, 0, 0.2365], ["O", "18h", 0.1422, 0.8578, 0.0836]], "relaxed_in": "r²SCAN", "starting_structure": "a calculated one, made by putting other elements into a structure from the Materials Project or the Crystallography Open Database and relaxing it with the learned potential PET-OMat"}, "ground_state": {"method": "r²SCAN", "program": "dft", "energy_above_hull_meV_per_atom": 45}, "notes_on_the_results": {"notes": ["By their coarse meshes of k-points, the list's energies can be several meV off.", "Spins are opposed in all of the Mn–Mn pairs at 5.86 Å and in none at 6.06 Å. The spins form alternating (001) layers, 4.7 Å apart.", "This is the lowest state found from five collinear starts. The list's distances and energies, per Mn, are from rougher runs with fewer k-points, on the structure relaxed from parallel spins. With the full k-points, and relaxed only where that promised a gain, this state lies 16.6 meV per Mn below parallel spins. Relaxing this order promised next to no gain, so its structure is the one to which the parallel start relaxed. The list leaves out the state without moments, which lies at +2434.", "Without a U, the gap in r²SCAN of a compound with moments on an open d shell can be several times too narrow."]}}